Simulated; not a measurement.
{"material": "P6₃/mmc Tb(10-10) on Fm-3m VN(100)", "family": "joints between two conductors", "design": {"substrate": "VN", "film": "Tb", "fit": 1}, "method": "One abrupt interface between two stoichiometric slabs in vacuum, at 0 K, with the film strained to the substrate. Each crystal was relaxed beforehand in r²SCAN+rVV10 in VASP. The learned potential PET-MAD ranked its faces and endings, and with D3 chose the arrangement, and but for a ferromagnet set the film's thinning and inner displacements and each slab's far face, which DFT holds as they are. r²SCAN+rVV10 in our DFT code (PAW, 480 eV, dipole correction) relaxed up to 6 Å on each side of the interface, and the same atoms of each slab alone, for up to three pairs of endings. The values are those of the pair with the highest work of separation less what its two cuts cost in the potential.", "check_against_measurements": {"summary": "The works were compared with published values for 30 pairs. The 6 pairs of solid elements, whose values rest on estimated surface energies, were 0.27 J/m² off (root mean square), but the 24 of a metal on a carbide, nitride or boride, mostly measured as liquid drops and then raised by 28% (the median by which the solid metals' calculated surface energies exceed their liquids' measured surface tensions), were 1.3 J/m² too high on average, and their differences hardly beat predicting none (1.15 against 1.26 J/m²). The work functions of 41 faces, nearly all of elements, were 0.31 eV off, and 0.11 eV too low on average. Works between other compounds, and the distance, are unchecked. About a fifth of the library was added after this comparison: most of its magnets, ordered alloys and semimetals, every crystal of over 24 atoms, and those with Pr, Nd or a noble gas.", "properties": {"work of separation": {"bar": "missed, with an error in a change of 1.18 J/m², against a bar of 0.45 and 1.44 for predicting no change", "least_change_taken_as_resolved": "1.45 J/m²"}, "contact potential": {"bar": "missed, with an error in a change of 0.41 eV, against a bar of 0.30 and 0.82 for predicting no change", "least_change_taken_as_resolved": "0.45 eV"}}}, "known_limit": "Where our DFT code holds a lanthanide's 4f shell in the core, it uses pslibrary's PAW files with an added f projector. That projector was set by agreement with VASP, so a repeat in VASP isn't wholly independent.", "warnings": ["The 4f electrons of Tb are held in the core, as for a trivalent atom.", "Nothing tests whether the two crystals would react, or whether this interface could be grown. Other faces, endings or oxygen contents can give very different values."], "substrate": {"formula": "VN", "space_group": "Fm-3m", "lattice_lengths_A": [4.099, 4.099, 4.099], "face": "(100)", "cells_in_the_ending": 1, "outer_planes_before_relaxing": "VN, VN at 2.0 Å", "bare_work_function_eV": 3.76}, "film": {"formula": "Tb", "space_group": "P6_3/mmc", "lattice_lengths_A": [3.636, 3.636, 5.632], "face": "(10-10)", "cells_in_the_ending": 1, "outer_planes_before_relaxing": "Tb, Tb at 1.0 Å", "bare_work_function_eV": 3.36}, "fit": "4 cells of Tb(10-10) on 10 of VN(100), with [0001] along [011], in 84.0 Å² and 152 atoms; the film is strained by +2.9% and −0.4% in the plane and −0.9% along its normal", "values": {"work_of_separation_J_per_m2": 2.75, "shortest_distance_across_A": 2.24, "contact_potential_eV": -0.39}, "standard_errors": {}, "definitions": {"work_of_separation_J_per_m2": "The energy to part the interface into two relaxed slabs, with the film still strained.", "shortest_distance_across_A": "The shortest distance between an atom of the substrate and one of the film.", "contact_potential_eV": "The film's work function less the substrate's, on the bare faces that join."}, "search": ["the learned potential PET-MAD, with D3's dispersion, relaxed 32 placings, and has a work of separation of 2.60 J/m² for this one", "VN ends, before relaxing and in one cell of its face, in VN, VN at 2.0 Å", "Tb ends, before relaxing and in one cell of its face, in Tb, Tb at 1.0 Å", "the potential has no spin, and was given Y in place of Tb"], "other_endings": [], "bonding": "shortest distance across 2.24 Å (Tb–N, the film's atom first); contacts within 1.17 times their covalent radii and 0.7 Å of both atoms' shortest: Tb–N 13.1 per nm² at 2.24–2.85 Å, Tb–V 9.5 per nm² at 2.87–3.12 Å", "structure": {"cell_A": [[5.797, 0.0, 0.0], [0.0, 14.494, 0.0], [0.0, 0.0, 35.84]], "symbols": "V N V N V N V N V N V N V N V N V N V N V N V N V N V N V N V N V N V N V N V N V N V N V N V N V N V N V N V N V N V N V N V N V N V N V N V N V N V N V N V N V N V N V N V N V N V N V N V N V N V N V N V N V N V N V N V N V N V N V N V N Tb Tb Tb Tb Tb Tb Tb Tb Tb Tb Tb Tb Tb Tb Tb Tb Tb Tb Tb Tb Tb Tb Tb Tb Tb Tb Tb Tb Tb Tb Tb Tb", "substrate_atoms": 120, "positions_from_the_learned_potential_A": [[1.45, 1.45, 6.87], [0.0, 2.9, 6.62], [0.0, 14.49, 8.67], [1.45, 1.45, 8.78], [1.45, 1.45, 10.82], [0.0, 0.0, 10.82], [0.12, 0.11, 12.76], [1.62, 1.42, 12.87], [1.68, 1.38, 15.03], [0.13, 0.02, 14.88], [0.03, 14.44, 16.87], [1.59, 1.44, 16.97], [1.45, 4.35, 6.87], [0.0, 5.8, 6.62], [0.0, 2.9, 8.67], [1.45, 4.35, 8.78], [1.45, 4.35, 10.82], [-0.0, 2.9, 10.82], [0.12, 2.73, 12.75], [1.53, 4.28, 12.87], [1.44, 4.33, 15.02], [0.14, 2.82, 14.87], [0.02, 2.95, 16.83], [1.56, 4.36, 16.97], [1.45, 7.25, 6.87], [0.0, 8.7, 6.62], [0.0, 5.79, 8.67], [1.45, 7.24, 8.78], [1.45, 7.25, 10.82], [-0.0, 5.8, 10.82], [0.26, 5.82, 12.75], [1.64, 7.24, 12.88], [1.65, 7.29, 15.05], [0.15, 5.82, 14.85], [5.79, 5.7, 16.82], [1.61, 7.24, 17.16], [1.45, 10.15, 6.87], [0.0, 11.6, 6.62], [0.0, 8.69, 8.67], [1.45, 10.14, 8.78], [1.45, 10.15, 10.82], [-0.0, 8.7, 10.82], [0.14, 8.59, 12.75], [1.62, 10.08, 12.86], [1.56, 10.03, 15.01], [0.12, 8.65, 14.84], [0.06, 8.68, 16.8], [1.61, 10.08, 16.97], [1.45, 13.05, 6.87], [0.0, 0.0, 6.62], [0.0, 11.59, 8.67], [1.45, 13.04, 8.78], [1.45, 13.04, 10.82], [-0.0, 11.6, 10.82], [0.32, 11.57, 12.74], [1.57, 13.08, 12.87], [1.5, 13.07, 15.02], [0.2, 11.56, 14.84], [0.07, 11.52, 16.82], [1.59, 13.0, 16.96], [4.35, 1.45, 6.87], [2.9, 2.9, 6.62], [2.9, 14.49, 8.67], [4.35, 1.45, 8.78], [4.35, 1.45, 10.82], [2.9, -0.0, 10.82], [3.12, 14.37, 12.74], [4.41, 1.43, 12.93], [4.42, 1.43, 15.09], [3.04, 14.42, 14.88], [3.13, 14.49, 16.87], [4.5, 1.43, 17.3], [4.35, 4.35, 6.87], [2.9, 5.8, 6.62], [2.9, 2.9, 8.67], [4.35, 4.35, 8.78], [4.35, 4.35, 10.82], [2.9, 2.9, 10.82], [3.07, 2.98, 12.76], [4.53, 4.32, 12.89], [4.53, 4.31, 15.0], [3.0, 2.91, 14.87], [3.14, 2.86, 16.83], [4.41, 4.33, 17.13], [4.35, 7.25, 6.87], [2.9, 8.7, 6.62], [2.9, 5.79, 8.67], [4.35, 7.24, 8.78], [4.35, 7.25, 10.82], [2.9, 5.8, 10.82], [3.01, 5.65, 12.76], [4.48, 7.16, 12.89], [4.44, 7.19, 15.0], [2.99, 5.74, 14.85], [3.12, 5.88, 16.8], [4.52, 7.22, 17.14], [4.35, 10.15, 6.87], [2.9, 11.6, 6.62], [2.9, 8.69, 8.67], [4.35, 10.14, 8.78], [4.35, 10.15, 10.82], [2.9, 8.7, 10.82], [3.22, 8.68, 12.73], [4.52, 10.16, 12.87], [4.51, 10.21, 14.99], [3.07, 8.71, 14.82], [3.15, 8.61, 16.8], [4.49, 10.11, 17.11], [4.35, 13.05, 6.87], [2.9, 0.0, 6.62], [2.9, 11.59, 8.67], [4.35, 13.04, 8.78], [4.35, 13.04, 10.82], [2.9, 11.6, 10.82], [3.03, 11.64, 12.77], [4.54, 13.01, 12.91], [4.53, 13.0, 15.06], [3.0, 11.58, 14.86], [3.18, 11.54, 16.8], [4.48, 13.0, 17.28], [4.51, 1.76, 29.22], [1.61, 14.44, 28.17], [4.51, 3.57, 26.19], [1.61, 1.76, 25.13], [4.5, 1.77, 22.93], [1.59, 14.44, 22.14], [4.49, 3.68, 19.63], [1.55, 1.66, 19.22], [4.51, 5.38, 29.22], [1.61, 3.57, 28.17], [4.51, 7.2, 26.19], [1.61, 5.38, 25.13], [4.51, 5.4, 22.96], [1.6, 3.59, 22.1], [4.54, 7.2, 19.6], [1.61, 5.24, 19.15], [4.51, 9.01, 29.22], [1.61, 7.19, 28.17], [4.51, 10.82, 26.19], [1.61, 9.01, 25.13], [4.51, 9.0, 22.96], [1.61, 7.2, 22.07], [4.52, 10.72, 19.6], [1.62, 9.15, 19.15], [4.51, 12.63, 29.22], [1.61, 10.81, 28.17], [4.51, 14.44, 26.19], [1.61, 12.63, 25.13], [4.5, 12.62, 22.93], [1.6, 10.81, 22.09], [4.48, 14.44, 19.7], [1.6, 12.75, 19.21]], "relaxed_positions_A": [[1.45, 1.45, 6.87], [0.0, 2.9, 6.62], [0.0, 14.49, 8.67], [1.45, 1.45, 8.78], [1.45, 1.45, 10.82], [0.0, 0.0, 10.82], [-0.08, 0.2, 12.76], [1.48, 1.46, 12.88], [1.42, 1.45, 15.0], [-0.02, -0.0, 14.9], [-0.16, 14.65, 16.85], [1.44, 1.48, 17.06], [1.45, 4.35, 6.87], [0.0, 5.8, 6.62], [0.0, 2.9, 8.67], [1.45, 4.35, 8.78], [1.45, 4.35, 10.82], [0.0, 2.9, 10.82], [-0.08, 2.69, 12.76], [1.31, 4.31, 12.86], [1.42, 4.39, 14.97], [-0.02, 2.89, 14.88], [-0.16, 2.78, 16.82], [1.43, 4.38, 16.92], [1.45, 7.25, 6.87], [0.0, 8.7, 6.62], [0.0, 5.79, 8.67], [1.45, 7.24, 8.78], [1.45, 7.25, 10.82], [0.0, 5.8, 10.82], [0.04, 5.84, 12.78], [1.48, 7.26, 12.85], [1.45, 7.27, 14.96], [-0.02, 5.81, 14.88], [5.68, 5.88, 16.8], [1.44, 7.25, 17.09], [1.45, 10.15, 6.87], [0.0, 11.6, 6.62], [0.0, 8.69, 8.67], [1.45, 10.14, 8.78], [1.45, 10.15, 10.82], [0.0, 8.7, 10.82], [-0.11, 8.66, 12.77], [1.48, 10.09, 12.85], [1.45, 10.1, 14.97], [-0.03, 8.7, 14.86], [-0.13, 8.58, 16.79], [1.44, 10.07, 16.95], [1.45, 13.05, 6.87], [0.0, 0.0, 6.62], [0.0, 11.59, 8.67], [1.45, 13.04, 8.78], [1.45, 13.04, 10.82], [0.0, 11.6, 10.82], [0.17, 11.62, 12.79], [1.39, 13.14, 12.88], [1.45, 13.04, 15.01], [0.01, 11.59, 14.88], [-0.16, 11.59, 16.82], [1.44, 13.04, 16.96], [4.35, 1.45, 6.87], [2.9, 2.9, 6.62], [2.9, 14.49, 8.67], [4.35, 1.45, 8.78], [4.35, 1.45, 10.82], [2.9, 0.0, 10.82], [2.87, 14.4, 12.77], [4.18, 1.46, 12.89], [4.31, 1.45, 14.96], [2.89, 14.49, 14.94], [3.03, 14.66, 16.87], [4.4, 1.51, 17.9], [4.35, 4.35, 6.87], [2.9, 5.8, 6.62], [2.9, 2.9, 8.67], [4.35, 4.35, 8.78], [4.35, 4.35, 10.82], [2.9, 2.9, 10.82], [2.82, 3.06, 12.78], [4.38, 4.32, 12.88], [4.36, 4.32, 15.0], [2.87, 2.91, 14.9], [3.02, 2.78, 16.83], [4.34, 4.32, 17.13], [4.35, 7.25, 6.87], [2.9, 8.7, 6.62], [2.9, 5.79, 8.67], [4.35, 7.24, 8.78], [4.35, 7.25, 10.82], [2.9, 5.8, 10.82], [2.84, 5.61, 12.77], [4.33, 7.16, 12.9], [4.31, 7.21, 15.01], [2.88, 5.77, 14.85], [3.0, 5.86, 16.79], [4.34, 7.21, 17.35], [4.35, 10.15, 6.87], [2.9, 11.6, 6.62], [2.9, 8.69, 8.67], [4.35, 10.14, 8.78], [4.35, 10.15, 10.82], [2.9, 8.7, 10.82], [3.11, 8.69, 12.76], [4.37, 10.23, 12.88], [4.34, 10.19, 15.0], [2.91, 8.7, 14.86], [3.03, 8.58, 16.8], [4.33, 10.1, 17.16], [4.35, 13.05, 6.87], [2.9, 0.0, 6.62], [2.9, 11.59, 8.67], [4.35, 13.04, 8.78], [4.35, 13.04, 10.82], [2.9, 11.6, 10.82], [2.8, 11.68, 12.78], [4.36, 13.05, 12.89], [4.36, 13.04, 15.04], [2.88, 11.61, 14.88], [3.06, 11.62, 16.82], [4.35, 13.14, 17.23], [4.39, 1.68, 29.13], [1.49, 14.36, 28.08], [4.4, 3.5, 26.11], [1.5, 1.69, 25.04], [4.42, 1.67, 22.85], [1.53, 14.36, 22.11], [4.3, 3.52, 19.51], [1.31, 1.59, 19.3], [4.39, 5.31, 29.13], [1.49, 3.49, 28.08], [4.4, 7.12, 26.11], [1.5, 5.31, 25.04], [4.4, 5.3, 22.88], [1.53, 3.49, 22.06], [4.33, 7.12, 19.67], [1.41, 4.98, 19.11], [4.39, 8.93, 29.13], [1.49, 7.12, 28.08], [4.4, 10.75, 26.11], [1.5, 8.93, 25.04], [4.4, 8.92, 22.89], [1.49, 7.13, 22.03], [4.33, 10.56, 19.59], [1.43, 9.26, 19.1], [4.39, 12.56, 29.13], [1.49, 10.74, 28.08], [4.4, 14.37, 26.11], [1.5, 12.56, 25.04], [4.41, 12.54, 22.88], [1.51, 10.77, 22.07], [4.29, 14.27, 19.64], [1.4, 12.74, 19.18]], "largest_force_eV_per_A": 0.068}, "run_times": ["structure search with the learned potential PET-MAD and D3 (152 atoms): 263 s on 16 vCPUs (AMD EPYC).", "r²SCAN+rVV10 relaxation of a slab in our DFT code, 4 runs (32 to 152 atoms): 72 to 2,062 s each on 16 vCPUs (AMD EPYC, Intel Xeon).", "r²SCAN+rVV10 single point of a slab in our DFT code, 3 runs (32 to 152 atoms): 42 to 1,053 s each on 16 vCPUs (AMD EPYC, Intel Xeon)."]}